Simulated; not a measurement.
{"material": "amorphous Ga₆₂In₃₈ oxide", "nominal_atomic_percent": {"Ga": 24.8, "In": 15.2, "O": 60.0}, "how_its_cells_were_made": "The learned potential PET-MAD-S 1.6 cooled 6 melts of about 100 atoms (starting temperature 3200 to 3600 K) at 70 to 80 K/ps, with its pressure corrected to DFT's, to 45% of their starting temperature, and then to 300 K in a few ps. VASP, in r²SCAN+rVV10 without spin, then relaxed each glass's atoms and volume at 0 K. Springs kept the hot anions from pairing. So fast a quench leaves more disorder than a real glass has, and the composition may really crystallise or unmix.", "cells": 6, "density": {"method": "The volume that VASP's r²SCAN+rVV10 gave after the learned potential's quench.", "known_error": "It was 4% from the measured density (root mean square) in 45 oxide glasses and dense films.", "g_per_cm3": 5.92}, "thermal_conductivity": {"method": "Calculated by the harmonic theory of Allen and Feldman, in r²SCAN+rVV10 without spin, by our plane-wave PAW DFT code. That relaxed each cell's atoms again at its volume, to 0.003 eV/Å, and found its force constants by perturbation theory, at 500 eV and Γ. They were interpolated to 4×4×4 wavevectors, with the long-ranged forces of the Born charges. A mode's diffusivity sums its couplings to the others by the heat flux, and we gave that sum's delta function a Gaussian's standard deviation of 1 to 1.1 meV, which is four spacings of the lower half of the modes. The modes have Bose–Einstein statistics, and the structure is frozen at every temperature. Anharmonicity, the long free paths of sound waves, any electrons' heat and a film's interfaces are left out.", "known_error": "It usually reads low, and it failed its check on films. For about 55 bulk oxide glasses at room temperature, it gave a median 0.8 of the measured value, and 0.65 to 1.1 for eight in ten. About a quarter of those were measured as diffusivities, which we multiplied by our own heat capacities. For 19 oxide and nitride films the median was 0.8 too, but that range was 0.5 to 1.6, and it predicted the changes between one laboratory's films no better than assuming none. In–Zn and In–Ga–Zn oxides read 0.45 to 0.75, and no oxide of Hf or Zr could be checked. Other temperatures are nearly unchecked, and the cold values can be much lower still, as Si₃N₄'s was at 100 K.", "numerical_tests": "In tests on three to fourteen oxide cells each, other k-points, a higher cutoff or HSE06 moved the value at 300 K by under 2%. Twice the atoms moved Al₂O₃'s by 2%, and SiO₂'s by −1 ± 8%. VASP's force constants, with our own sum, agreed within 3% in two cells.", "cautions": ["Some of these results are doubtful; see the notes after them."], "at_300_k_w_per_m_k": 0.808, "its_standard_error_over_the_cells": 0.01, "by_cell_at_300_k_w_per_m_k": {"1": 0.814, "2": 0.789, "3": 0.84, "4": 0.776, "5": 0.829, "6": 0.797}, "thermal_diffusivity_at_300_k_mm2_per_s": 0.319, "by_temperature_w_per_m_k": {"100 K": 0.454, "150 K": 0.597, "200 K": 0.694, "250 K": 0.761, "300 K": 0.808, "400 K": 0.865, "500 K": 0.897, "600 K": 0.916}, "notes_on_the_results": {"cautions": ["In cell 2, the Bragg reflections are near or over our limit for a glass, so there may be some crystalline order.", "In cells 1 and 3, some interpolated modes away from Γ are imaginary, and are left out."]}}, "minimum_thermal_conductivity": {"method": "Cahill and Pohl's formula, for comparison, with the speeds of sound from Voigt's averages of VASP's r²SCAN+rVV10 elastic constants. For those a learned potential proposed how the ions follow a strain.", "known_error": "For about 75 oxides and nitrides, the value at 300 K was a median 1.0 times the measured one, and 0.7 to 1.6 for eight in ten. Such cells' Young's moduli average about a fifth under the measured ones, so the speeds are probably a tenth low.", "longitudinal_and_transverse_speeds_km_per_s": [5.24, 2.67], "at_300_k_w_per_m_k": 0.97, "at_high_temperature_w_per_m_k": 1.1}, "thermodynamics": {"method": "Our harmonic sums over the same r²SCAN+rVV10 modes of our DFT code, at constant volume.", "known_error": "They weren't checked against measurements. They leave out anharmonicity, expansion, the glass transition and the configurational entropy.", "heat_capacity_j_per_g_k": {"100 K": 0.185, "150 K": 0.272, "200 K": 0.34, "250 K": 0.39, "300 K": 0.428, "400 K": 0.476, "500 K": 0.503, "600 K": 0.519}, "vibrational_entropy_at_300_k_j_per_k_and_mole_of_atoms": 20.5, "zero_point_energy_mev_per_atom": 67.0}, "vibrations": {"method": "Our sums over the same harmonic r²SCAN+rVV10 modes and Allen–Feldman diffusivities of our DFT code, with the cells pooled. A participation ratio is 1 where all atoms share a mode's energy equally.", "known_error": "They weren't checked against measurements. In four cells of various glasses, VASP's wavenumbers agreed within about 5 cm⁻¹ (root mean square). So small a cell describes the lowest band poorly, and overstates a localised mode's participation ratio.", "columns": ["per cent of the modes", "their mean diffusivity in mm²/s", "per cent of the conductivity at 300 K", "their mean participation ratio at Γ", "per cent of the infrared intensity at Γ, by the Born charges of every cell"], "by_wavenumber_per_cm": {"0 to 50": [1.5, 0.96, 6.1, 0.18, 0.2], "50 to 100": [7.8, 0.517, 16.5, 0.28, 1.1], "100 to 150": [11.0, 0.423, 18.6, 0.33, 2.1], "150 to 200": [9.9, 0.373, 14.4, 0.39, 3.7], "200 to 250": [9.1, 0.323, 11.0, 0.4, 5.9], "250 to 300": [8.0, 0.268, 7.7, 0.4, 6.5], "300 to 350": [7.1, 0.221, 5.3, 0.34, 7.4], "350 to 400": [5.5, 0.193, 3.4, 0.27, 7.7], "400 to 450": [4.8, 0.203, 2.9, 0.21, 10.7], "450 to 500": [5.1, 0.216, 3.0, 0.21, 13.9], "500 to 550": [5.6, 0.225, 3.2, 0.23, 13.0], "550 to 600": [5.7, 0.21, 2.7, 0.23, 9.3], "600 to 650": [5.4, 0.189, 2.1, 0.21, 7.1], "650 to 700": [5.6, 0.179, 1.8, 0.19, 5.5], "700 to 750": [4.4, 0.132, 1.0, 0.13, 3.1], "750 to 800": [2.5, 0.061, 0.2, 0.06, 1.9], "800 to 850": [0.6, 0.021, 0.0, 0.03, 0.6], "850 to 900": [0.2, 0.01, 0.0, 0.02, 0.2]}}, "dielectric_response": {"method": "Perturbation theory in r²SCAN+rVV10 by our DFT code, on a shifted 2×2×2 mesh, with the ions' part from the harmonic modes at Γ. One soft mode can dominate that part in a cell, so these are medians over every cell.", "known_error": "These weren't themselves checked against measurements. In 356 oxide cells both constants were a median 2% above those of a method in VASP, whose static constant erred by about 25% against measured oxides. That one was 1.6 to 1.8 times too high for five of nine films with much La or Zr, and only 0.4 to 0.6 of the four highest measured constants, those of Nb₂O₅, SrTa₂O₆, LaLuO₃ and a bismuth borate.", "electronic_dielectric_constant": 3.92, "static_dielectric_constant": 14.0, "mean_born_charges_e": {"Ga": 2.95, "In": 3.26, "O": -2.05}}, "run_times": ["r²SCAN+rVV10 relaxation, perturbation theory with a field and Allen–Feldman sums in our DFT code, 6 runs (100 atoms): 494 to 695 s each on 16 vCPUs (AMD EPYC)."]}